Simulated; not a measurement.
{"property": "how strain changes a hop's barrier", "host": "bcc Mo", "formula": "Mo", "defect": "Ru on a site of Mo paired with a vacancy of Mo", "symbol": "Ru_Mo–v_Mo", "method": "Plane-wave PAW DFT, in a supercell of 128 sites with 4×4×4 k-points, Methfessel–Paxton smearing of 0.2 eV and the defect's own symmetry, at 0 K and without vibrations, dispersion or spin–orbit coupling. The starts are the lowest form and the highest saddle of the lowest path for long-range travel that a search with elastic bands had found in r²SCAN, without strain and with an older build. That path keeps the vacancy within 4.5 Å of the guest. PBEsol relaxed the atoms to 0.005 eV/Å without strain, and to 0.01 at each strain of the series. The saddle, to twice those forces, came from a minimum-mode search on 2×2×2 k-points that tested its curvature and order once but not its ends, and was mostly followed by relaxations across that mode and our own Newton steps along it. r²SCAN and RPBE each moved the atoms again, without strain. Each method has its own lattice and elastic constants, and its cutoff's middle is 390 eV in PBEsol, 450 eV in r²SCAN and 390 eV in RPBE. Each relaxed cell was searched for lower electronic states of that symmetry. A strained one starts from the unstrained structure and magnetic order, so another form may come lower under strain. Dipoles come from the stress less the perfect supercell's, averaged over the defect's own symmetry.", "known_error": "This kind missed its check against measurements. The main methods missed five measured migration volumes, all small and four of them in metals, by 93% of their mean size on average, and one in its sign. PBEsol came within 15% on average of ten activation volumes of diffusion in Cu, Ag, Au and Al, but those are mostly the vacancy's formation. Five interstitials' anisotropies at rest in bcc metals came within 4% on average, though four were measured only as one range. No compound or saddle's anisotropy was checked. The k-mesh suits the barrier and the migration volume, in which its error mostly cancels, but is coarse for each state's own relaxation volume and dipole. ", "definitions": "Strain and stress are positive in tension. The conventional cell's a lies along x and its b in the plane of x and y, and tensors are listed as xx, yy, zz, yz, xz and xy. The elastic dipole is minus the formation energy's slope in the strain, with the atoms' chemical potentials fixed. The relaxation volume is that energy's slope in the pressure, where 1 Å³ is 6.24 meV/GPa. It's the crystal's change of volume at a fixed number of sites. An atom's listed neighbours are only its nearest, and may leave out bonds that are over about a tenth longer. So these volumes and the series leave out the new site that a vacancy's atom may take elsewhere, which its formation volume and enthalpy would include. The barrier is the saddle's energy over the lowest form's, which needn't lie beside it, and leaves out the defect's formation. The migration dipole is the saddle's less the mean over the lowest form's orientations, and a positive migration volume means that pressure raises the barrier. Under biaxial strain the crystal is a film on the named plane with a free face, and under uniaxial stress a bar along the named direction with free sides, both by linear elasticity. Slopes are for the printed orientation under each equivalent plane or direction. The series takes at each sign the one that lowers the energy most, as if the defect could turn, and does so for the form and the saddle separately, so it gives the easiest copy of this hop, which needn't be enough for long-range travel. The barrier's slopes hold only while a strain splits the lowest form's orientations by less than kT.", "notes": ["Another saddle on the path lay within 0.15 eV of this one, and could become the highest under strain."], "host_crystal": {"space_group": "Im-3m", "a_b_c_Å": {"PBEsol": [3.13, 3.13, 3.13], "r²SCAN": [3.151, 3.151, 3.151], "RPBE": [3.175, 3.175, 3.175]}, "volume_per_atom_Å3": {"PBEsol": 15.33, "r²SCAN": 15.64, "RPBE": 16.0}, "bulk_modulus_GPa": {"PBEsol": 280, "r²SCAN": 272, "RPBE": 249}, "elastic_constants_in_PBEsol_GPa": {"C11": 498, "C12": 171, "C44": 106}}, "lowest_form": {"structure_in_PBEsol": {"point_group_within_0.04_Å": "3m", "in_words": "One Ru has 7 Mo at 2.68 to 2.71 Å, and lies on a site of Mo, which in the perfect crystal has 8 neighbours at a mean 2.71 Å. A site of Mo, which in the perfect crystal has 8 neighbours at a mean 2.71 Å, is empty, with 7 Mo at 2.67 to 2.69 Å and 1 Ru at 2.71 Å from its middle.", "nearest_atoms_Å": ["Ru -0.78 -0.78 0.78", "Mo 2.30 -0.77 0.77", "Mo -0.77 2.30 0.77", "Mo -0.77 -0.77 -2.30", "Mo -2.33 -2.33 2.33", "Mo 2.33 2.33 -2.33", "Mo 2.33 -0.78 -2.33", "Mo 2.33 2.33 0.78", "Mo -0.78 2.33 -2.33", "Mo -2.31 0.79 -0.79", "Mo 0.79 0.79 2.31", "Mo 0.79 -2.31 -0.79", "Mo -2.34 -2.34 -0.80", "Mo 0.80 -2.34 2.34", "Mo -2.34 0.80 2.34"]}, "Bader_charges_and_volumes_in_PBEsol": "Ru -0.73 e and 17.9 Å³", "elastic_dipole_eV": {"PBEsol": [-13.5, -13.5, -13.5, 0.3, 0.3, -0.3], "r²SCAN": [-13.0, -13.0, -13.0, 0.2, 0.2, -0.2], "RPBE": [-11.7, -11.7, -11.7, 0.2, 0.2, -0.2]}, "relaxation_volume_Å3": {"PBEsol": -7.7, "r²SCAN": -7.7, "RPBE": -7.5}}, "saddle": {"structure_in_PBEsol": {"point_group_within_0.04_Å": "m", "in_words": "One Ru has 8 Mo at 2.63 to 2.79 Å, and lies on a site of Mo, which in the perfect crystal has 8 neighbours at a mean 2.71 Å. A site of Mo, which in the perfect crystal has 8 neighbours at a mean 2.71 Å, is empty, with 1 Mo at 1.60 Å, 6 Mo at 2.63 to 2.72 Å and 1 Ru at 2.74 Å from its middle. The host's other largest moves are Mo by 1.12 Å.", "nearest_atoms_Å": ["Ru -0.78 -0.81 0.78", "Mo -0.17 1.68 0.17", "Mo 2.27 -0.71 0.76", "Mo -0.76 -0.71 -2.27", "Mo 2.30 2.35 -2.30", "Mo 0.79 -2.29 -0.79", "Mo -2.35 -2.32 -0.79", "Mo 0.79 -2.32 2.35", "Mo -2.35 -2.32 2.35", "Mo 2.33 -0.76 -2.33", "Mo 2.34 2.39 0.80", "Mo -0.80 2.39 -2.34", "Mo -2.31 0.84 2.31", "Mo -2.42 0.80 -0.80", "Mo 0.80 0.80 2.42"]}, "Bader_charges_and_volumes_in_PBEsol": "Ru -0.79 e and 17.1 Å³", "elastic_dipole_eV": {"PBEsol": [-14.6, -12.6, -14.6, -1.5, 2.5, 1.5], "r²SCAN": [-13.7, -11.5, -13.7, -1.4, 2.4, 1.4], "RPBE": [-12.3, -10.4, -12.3, -1.3, 2.2, 1.3]}, "relaxation_volume_Å3": {"PBEsol": -8.0, "r²SCAN": -7.6, "RPBE": -7.5}}, "hop": {"largest_moves_between_its_ends": "Mo by (1.6, -1.5, -1.6) Å", "barrier_eV": {"PBEsol": 1.19, "r²SCAN": 1.33, "RPBE": 1.16}, "migration_dipole_eV": {"PBEsol": [-1.1, 0.9, -1.1, -1.5, 2.5, 1.5], "r²SCAN": [-0.7, 1.5, -0.7, -1.4, 2.4, 1.4], "RPBE": [-0.6, 1.3, -0.6, -1.3, 2.2, 1.3]}, "migration_volume_Å3": {"PBEsol": -0.2, "r²SCAN": 0.0, "RPBE": 0.0}, "slopes_of_the_barrier": {"meV_per_%_of_biaxial_strain": {"(1 1 0), (1 0 1), (0 1 -1)": {"PBEsol": 40, "r²SCAN": 32, "RPBE": 30}, "(1 -1 0), (0 1 1)": {"PBEsol": -18, "r²SCAN": -20, "RPBE": -20}, "(1 0 -1)": {"PBEsol": -55, "r²SCAN": -59, "RPBE": -54}}, "meV_per_%_of_strain_under_uniaxial_stress": {"[1 0 0], [0 0 1]": {"PBEsol": 10, "r²SCAN": 9, "RPBE": 7}, "[0 1 0]": {"PBEsol": -14, "r²SCAN": -18, "RPBE": -16}}}, "classical_rates_with_an_assumed_prefactor_of_1e13_per_s": {"at_400_°C": {"log10_of_hops_per_s": {"PBEsol": 4.1, "r²SCAN": 3.1, "RPBE": 4.3}, "factor_at_1_GPa_of_pressure": {"PBEsol": 1.0, "r²SCAN": 1.0, "RPBE": 1.0}, "range_of_the_methods_in_decades": 1.3}}}, "agreement_of_the_methods": "Each of the defect's volumes and slopes has 3 methods. Of the 7 that aren't close to zero, they agree on every sign, and their range is a median 8% of the largest size.", "series_in_PBEsol": {"hydrostatic_pressure": {"volume_change_%": [-1.5, 0.0, 1.5], "pressure_GPa": [4.34, 0.0, -4.06], "lowest_form": {"mean_distance_from_Ru_to_its_7_nearest_Mo_Å": [2.69, 2.703, 2.716], "mean_distance_from_an_empty_site_of_Mo_to_its_neighbours_Å": [2.665, 2.684, 2.702]}, "saddle": {"mean_distance_from_Ru_to_its_8_nearest_Mo_Å": [2.694, 2.708, 2.722], "mean_distance_from_an_empty_site_of_Mo_to_its_neighbours_Å": [2.531, 2.547, 2.563]}, "barrier_eV": [1.183, 1.191, 1.195]}, "biaxial_strain_on_(1 1 0)_unless_another_is_named": {"strain_%": [-2.0, -1.0, 0.0, 1.0, 2.0], "stress_GPa": [-10.17, -4.84, 0.0, 4.36, 8.28], "volume_change_per_unit_strain": 1.09, "lowest_form": {"plane": ["(1 -1 0)", "(1 -1 0)", null, "(1 1 0)", "(1 1 0)"], "mean_distance_from_Ru_to_its_7_nearest_Mo_Å": [2.69, 2.696, 2.703, 2.716, 2.729], "mean_distance_from_an_empty_site_of_Mo_to_its_neighbours_Å": [2.654, 2.669, 2.684, 2.696, 2.709]}, "saddle": {"plane": ["(1 1 0)", "(1 1 0)", null, "(1 0 -1)", "(1 0 -1)"], "mean_distance_from_Ru_to_its_8_nearest_Mo_Å": [2.688, 2.698, 2.708, 2.72, 2.732], "mean_distance_from_an_empty_site_of_Mo_to_its_neighbours_Å": [2.524, 2.536, 2.547, 2.556, 2.566]}, "barrier_eV": [1.1, 1.15, 1.191, 1.134, 1.065]}, "uniaxial_stress_along_[1 0 0]_unless_another_is_named": {"strain_%": [-1.0, 0.0, 1.0], "stress_GPa": [-4.2, 0.0, 4.0], "volume_change_per_unit_strain": 0.49, "lowest_form": {"mean_distance_from_Ru_to_its_7_nearest_Mo_Å": [2.699, 2.703, 2.707], "mean_distance_from_an_empty_site_of_Mo_to_its_neighbours_Å": [2.677, 2.684, 2.689]}, "saddle": {"direction": ["[1 0 0]", null, "[0 1 0]"], "mean_distance_from_Ru_to_its_8_nearest_Mo_Å": [2.705, 2.708, 2.714], "mean_distance_from_an_empty_site_of_Mo_to_its_neighbours_Å": [2.541, 2.547, 2.551]}, "barrier_eV": [1.173, 1.191, 1.171]}}, "run_times": ["PBEsol relaxation and search for lower states of the perfect supercell, in the DFT code (128 atoms): 115 s on 32 vCPUs (AMD EPYC).", "PBEsol relaxation and search for lower states, in the DFT code (127 atoms): 1,617 s on 32 vCPUs (Intel Xeon).", "PBEsol relaxations and searches for lower states under strain of the perfect supercell, in the DFT code, 6 runs (128 atoms): 146 to 1,206 s each on 32 vCPUs (AMD EPYC).", "PBEsol relaxations and searches for lower states under strain, in the DFT code, 3 runs (127 atoms): 1,351 to 4,899 s each on 32 vCPUs (AMD EPYC).", "PBEsol saddle search, in the DFT code (127 atoms): 913 s on 32 vCPUs (AMD EPYC).", "PBEsol saddle search and search for lower states, in the DFT code (127 atoms): 1,716 s on 32 vCPUs (AMD EPYC).", "PBEsol saddle searches and searches for lower states under strain, in the DFT code, 3 runs (127 atoms): 2,732 to 5,672 s each on 32 vCPUs (AMD EPYC, Intel Xeon).", "PBEsol saddle searches and searches for lower states under strain, in the DFT code, in which at least one calculation stopped for want of memory, 2 runs (127 atoms): 631 to 1,101 s each on 32 vCPUs (AMD EPYC).", "r²SCAN relaxation and search for lower states of the perfect supercell, in the DFT code (128 atoms): 70 s on 32 vCPUs (AMD EPYC).", "r²SCAN relaxation and search for lower states, in the DFT code (127 atoms): 785 s on 32 vCPUs (AMD EPYC).", "r²SCAN saddle search and search for lower states, in the DFT code (127 atoms): 1,605 s on 32 vCPUs (AMD EPYC).", "RPBE relaxation and search for lower states of the perfect supercell, in the DFT code (128 atoms): 49 s on 32 vCPUs (AMD EPYC).", "RPBE relaxation and search for lower states, in the DFT code (127 atoms): 438 s on 32 vCPUs (AMD EPYC).", "RPBE saddle search and search for lower states, in the DFT code (127 atoms): 1,054 s on 32 vCPUs (AMD EPYC)."]}